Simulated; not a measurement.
{"formula": "Sr2ZrSnO6", "space_group": "Fm-3m", "property": "dielectric response", "method": {"name": "r²SCAN perturbation theory, at 0 K", "program": "dft"}, "notes": ["The indices and the reflectance, at normal incidence, hold well below the gap and above the vibrations, and the polarisability is by Clausius and Mossotti's relation.", "Tensors have x along a and y in the plane of a and b, and a Born tensor is that of the atom at its site's listed position, with a row for each direction of the field.", "The listed frequencies are harmonic, at Γ and transverse, with each degenerate set given once, and a negative one is imaginary. Stability away from Γ wasn't calculated.", "The values leave out spin–orbit coupling.", "The remaining notes are on the crystal's structure and ground state.", "The gap in r²SCAN is typically 20 to 30% too narrow, by our tests."], "caution": "Some of these results are doubtful; see the notes after them.", "values": {"static_permittivity": null, "electronic_permittivity": 3.96, "ionic_permittivity": null, "refractive_index": 1.99, "principal_refractive_indices": [1.989, 1.989, 1.989], "birefringence": 0.0, "reflectance_below_the_gap": 0.109, "electronic_polarisability_Å3_per_formula_unit": 16.4, "static_permittivity_tensor": null, "electronic_permittivity_tensor": [[3.96, 0, 0], [0, 3.96, 0], [0, 0, 3.96]], "born_charges_e": [{"site": "Sr", "mean": 2.55}, {"site": "Zr", "mean": 5.44}, {"site": "Sn", "mean": 4.61}, {"site": "O", "mean": -2.52, "tensor": [[-3.85, 0, 0], [0, -1.86, 0], [0, 0, -1.86]]}], "infrared_active_frequencies_cm-1": [61, 249, 307, 650], "permittivity_that_each_adds": null, "other_optical_frequencies_cm-1": [-162, 86, 185, 376, 606, 842], "highest_polar_longitudinal_frequency_cm-1": 782}, "structure": {"cell": {"a": 8.204}, "sites": [["Sr", "8c", 0.25, 0.25, 0.25], ["Zr", "4a", 0, 0, 0], ["Sn", "4b", 0.5, 0.5, 0.5], ["O", "24e", 0.2518, 0, 0]], "relaxed_in": "r²SCAN", "starting_structure": "a calculated one from the Materials Project"}, "ground_state": {"method": "r²SCAN", "program": "dft", "energy_above_hull_meV_per_atom": 33, "magnetic_order": "none"}, "notes_on_the_results": {"notes": ["The static permittivity is too unsure to count as a result. A vibration at Γ is imaginary, at 162i cm⁻¹, so in r²SCAN the crystal would distort, unless zero-point motion or heat holds it. The ions' response holds only at a minimum. Moving the atoms along the vibration at 162i cm⁻¹ would lower the space group to I4/m, R-3 or C2/m, or further, depending on how its components are combined. As calculated, the static permittivity would be 77.4.", "The lowest optical vibration's kinetic energy is 100% O, and the highest one's 100% O.", "The structure's symmetry forbids piezoelectricity.", "The remaining notes are on the crystal's structure and ground state.", "The crystal lies 33 meV per atom above another structure of this formula, one from Alexandria in space group P2_1/c."], "on_the_method": {"known_error": "In our tests against measurements, in r²SCAN, electronic permittivities under 5, in transition metals' compounds, were typically 10% off (4 crystals)."}}, "run_times": {"this_property": ["r²SCAN DFPT Γ-point phonons, permittivity and Born charges with their ground state (10 atoms, 4×4×4 k-mesh, further k-points of its own for the field's response): 52 s on 4 vCPUs (Intel Xeon)."]}}